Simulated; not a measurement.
{"formula": "Tl2SeO4", "space_group": "Pnma", "property": "relaxed structure and ground state", "method": {"name": "optB86b-vdW", "program": "VASP 6.6.1", "in_general": "The crystal is relaxed with density functional theory in VASP, a plane-wave PAW code, using optB86b-vdW, a nonlocal van der Waals functional, with spin. DFT starts from a learned potential's guess (PET-MAD or PET-OMat) where that lies near the starting structure, and from the starting structure too where the guess goes far. A few collinear magnetic orders are tried wherever a moment survives, and the relaxation keeps the starting symmetry unless such an order lowers it. All this is at 0 K, for perfectly ordered crystals, without zero-point energy, spin–orbit coupling or a Hubbard U. VASP gives the energies, forces and stresses, and our own optimiser moves the atoms and the cell, with the stress corrected for the finite cutoff.", "caveats": ["Spin–orbit coupling, which is left out, may narrow this gap. In our tests on 202 insulators with thallium, pooled over methods from PBE and r²SCAN to hybrids and G₀W₀, it took 0.15 eV off the gap in the median, and up to 1.0."]}, "values": {"volume_Å3_per_atom": 18.68, "density_g_per_cm3": 7.01, "formation_energy_eV_per_atom": -0.882, "band_gap_eV": 3.15, "least_direct_gap_eV": 3.15, "magnetic_order": "none"}, "structure": {"cell": {"a": 7.958, "b": 5.988, "c": 10.975}, "sites": [["Tl", "4c", 0.0114, 0.25, 0.2093], ["Tl", "4c", 0.3327, 0.25, 0.9167], ["Se", "4c", 0.2823, 0.25, 0.5741], ["O", "4c", 0.2186, 0.25, 0.4276], ["O", "4c", 0.492, 0.25, 0.5841], ["O", "8d", 0.2034, 0.0194, 0.6401]], "relaxed_in": "optB86b-vdW", "starting_structure": "a measured one from the Crystallography Open Database", "before_relaxation": {"space_group": "Pnma", "cell": {"a": 7.938, "b": 6.084, "c": 10.965}, "sites": [["Tl", "4c", 0.0017, 0.25, 0.2162], ["Tl", "4c", 0.3283, 0.25, 0.9164], ["Se", "4c", 0.2915, 0.25, 0.5784], ["O", "4c", 0.218, 0.25, 0.4399], ["O", "4c", 0.495, 0.25, 0.5768], ["O", "8d", 0.2202, 0.032, 0.6448]]}}, "measured": ["Measured at 30 K: a = 7.938 Å, b = 6.084 Å and c = 10.965 Å (Journal of Solid State Chemistry 177, 1127, 2004; COD 1533173). The relaxed volume is 1.2% smaller. In the measured cell, the relaxed fractional coordinates put every atom within 0.17 Å of its measured place. One Se atom's 4 nearest O in the measured crystal lie at a mean of 1.62 Å, and in the relaxed one the same atoms lie at a mean of 1.68 Å. Either the calculation or the measurement may be at fault, since published coordinates are often much less sure than the cell."], "notes_on_the_results": {"notes": ["Relaxed Tl₂SeO₄: space group Pnma, 28 atoms in the primitive cell, 18.68 Å³ per atom, 7.01 g/cm³", "Neighbours: Tl1 has 9 O at 2.77 to 3.29 Å. Tl2 has 5 O (1 at 2.71, 2 at 2.95 and 2 at 3.02 Å) [2 more O at 3.32 Å]. Se has 4 O (1 at 1.67, 2 at 1.68 and 1 at 1.69 Å) [SeO₄ tetrahedron]. O1 has 1 Se at 1.69 Å and 4 Tl (1 at 2.77, 1 at 2.91 and 2 at 3.02 Å). O2 has 1 Se at 1.67 Å and 4 Tl (1 at 2.71, 1 at 3.22 and 2 at 3.29 Å). O3 has 1 Se at 1.68 Å and 3 Tl (1 at 2.87, 1 at 2.89 and 1 at 2.95 Å). The shortest Tl–Se distance is 3.58 Å and Tl–Tl 3.96 Å.", "DFT ends in this structure from the starting structure.", "Formation energy: −0.882 eV per atom, from hcp Tl (space group P6_3/mmc), trigonal Se (space group P3_121) and O₂ molecules.", "Magnetism: no moments survive from a start with parallel spins.", "Band gap (optB86b-vdW): 3.15 eV, direct, at a point near k = (0.37, 0, 0). Spin–orbit coupling, which is left out, may narrow this gap. In our tests on 202 insulators with thallium, pooled over methods from PBE and r²SCAN to hybrids and G₀W₀, it took 0.15 eV off the gap in the median, and up to 1.0. Here k is in the reciprocal axes of the conventional cell."]}, "run_times": {"this_calculation": ["The learned potential PET-MAD, first guess at the structure, which DFT may not use (28 atoms): 12 s on 4 vCPUs (AMD EPYC).", "VASP, optB86b-vdW single point, 2 runs (28 atoms, 12 k-points, spin-polarised, light settings): 3.7 to 7.5 min each on 32 vCPUs (AMD EPYC).", "The learned potential PET-OMat, finite-difference Hessian to precondition DFT's relaxation, 5 runs (28 atoms): 9 to 15 s each on 4 vCPUs (AMD EPYC), summing to 64 s.", "VASP, optB86b-vdW relaxation, 5 runs (28 atoms): from 6.4 min (8 k-points, 5 steps) to 12 min (12 k-points, 8 steps) on 32 vCPUs, summing to 43 min.", "VASP, optB86b-vdW single point with band energies (28 atoms, 24 k-points, bands at 72 k-points): 11 min on 32 vCPUs (AMD EPYC).", "Together these used 35 vCPU-hours."]}}